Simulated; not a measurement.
{"material": "amorphous SiO₂/largely crystalline HfO₂ with an oxide layer of 75% Zr and 25% Hg", "family": "dipole layers between amorphous silica and largely crystalline hafnia", "design": {"dopant": "Zr", "codopant": "Hg", "share": 25}, "added_cations_1e14_per_cm2": {"Hg": 1.81, "Zr": 5.44}, "method": "Learned potentials made this structure. NEP89 quenched the two films, and PET-MAD relaxed them, and then, with every mass set to 25 u, melted the middle of the stack at 5000 K, held it at 3200 K for 4.5 ps, cooled it to 1400 K in 9 ps and then to 100 K, and relaxed it. r²SCAN in our DFT code at 500 eV (PAW, Γ point, dipole correction) then relaxed it for up to 12 steps, towards 0.12 eV/Å. Atoms tagged 0 stayed where the potentials put them, and those tagged 2 moved as one body. The undoped stacks' and crystalline oxides' values were calculated beforehand in our DFT code, with the same PAW files. A threshold shift is the vacuum step of a blank, which is the same stack with a layer of HfO₂, less this stack's.", "check_against_measurements": {"summary": "This method missed its check against measured shifts twice. At first, against the stack with no layer, only three of La, Al, Y, Mg and Sc had the right sign, where four were asked. The blank was brought in after that, and Ti, Ta, Sr and three lanthanides were tried, the last with Y standing in for them in the melt. Differences between layers were then 0.32 V off (root mean square), where 0.25 was allowed and predicting no change gives 0.44. Against the blank, ten of the 11 shifts were too negative, and two of the three measured as positive weren't reproduced. The most negative shift was about twice the largest reported for it, and for the four new elements with negative measured shifts, differences were no better than predicting none. So the check supports a large change's direction, and not its size. Most measured doses are unknown, and two values are inferred from abstracts. The other elements, and the gap, thickness and energy, are unchecked.", "properties": {"threshold shift": {"bar": "missed, with differences between layers 0.32 V off, where 0.25 was allowed and predicting no change gives 0.44, and two of three measured positive shifts not reproduced", "least_change_taken_as_resolved": "0.75 V"}}}, "limits": "There is no silicon channel, gate metal or fixed charge, and the layer was put at the interface by hand. The potentials have no explicit long-range electrostatics. PET-MAD's energies favour large dipoles more than r²SCAN's do, so it probably exaggerates differences between layers. The slab's free faces can set its gap. The melt's height is fixed by an assumed volume for each oxide, which the added thickness mostly repeats.", "zero_of_the_shifts": "The blank only adds HfO₂ to HfO₂, which should shift nothing, yet its vacuum step lies 0.26 ± 0.05 V from that of the stack with no layer, for an unknown cause. So the zero of these shifts is unsure by about that much, and those from the blank were mostly more negative than the measured ones.", "cells": 104, "threshold_shift_V": {"mean": -0.465, "standard_error": 0.078}, "added_thickness_angstrom": {"mean": 2.639, "standard_error": 0.024}, "slab_gap_r2SCAN_plus_HSE06_opening_eV": {"mean": 3.809, "standard_error": 0.11}, "energy_per_cation_from_crystalline_oxide_eV": {"mean": 0.299, "standard_error": 0.033}, "single_cells_shifts_V": [-0.18, -1.02, -0.59, 0.04, -0.39, -0.85, -0.67, -1.09, -0.47, -3.11, -0.34, 0.35, -1.55, -0.56, -1.47, -0.31, 0.29, 0.35, -0.3, -0.12, -1.62, 0.32, 0.7, -2.19, -1.15, 0.53, -1.0, -0.75, 0.69, 0.29, 0.42, -1.44, -0.89, -0.36, 0.05, -1.07, 0.7, -0.52, 0.18, -0.39, -0.84, -0.31, -0.48, -0.04, -0.77, 0.12, -0.03, -0.1, -0.78, -2.22, -2.28, -0.21, 0.07, -0.59, 0.85, -0.6, -0.88, -0.6, 0.35, -0.87, 0.25, -1.37, 0.9, -1.14, 0.75, 0.12, -0.19, -1.61, -0.39, 0.01, -0.46, -0.35, 0.42, 0.2, 0.19, -0.66, -2.6, -0.29, -2.1, -0.31, -0.06, 0.55, -0.93, -1.15, -0.3, -1.29, -0.9, -1.44, 0.34, -1.57, -0.05, 0.62, -0.82, -0.43, -1.16, 0.22, 0.21, 0.33, -0.99, -0.59, -1.21, -0.01, 0.89, -0.23], "report": "Means over 104 cells, each ± its standard error. Learned potentials melted, quenched and relaxed them, and r²SCAN relaxed their middles further.\nLeft out: 16 because the gap was under 0.2 eV; 8 because an atom of the melt reached an outer face.\nThreshold shift from the blank: −0.46 ± 0.08 V. Single cells scatter by 0.80 V, with quartiles of −0.91, −0.37 and +0.14 V.\nThat is a dipole of −0.17 ± 0.03 D for each added cation, counted positive where the hafnia's side is positive.\nFrom the stack with no layer, the shift would be −0.17 ± 0.08 V. The check against measurements didn't settle which zero is better.\nFormal ionic charges on the same atoms, with no electronic screening, would give −3.12 ± 0.46 V from the blank.\nIn 3 of the cells, HSE06 at fixed atoms moves the shift by −0.02 ± 0.03 V. That isn't included.\nNo measured shift was compared for Hg.\nNo measured shift was compared for Zr.\nHg: effective coordination number 2.5, with Hg–O bonds of 2.11 Å. Of its oxygens, 48% also bind Si and 42% Hf. Its depths have a standard deviation of 2.0 Å.\nZr: effective coordination number 5.0, with Zr–O bonds of 2.07 Å. Of its oxygens, 34% also bind Si and 62% Hf. Its depths have a standard deviation of 1.8 Å.\nAgainst the stack with no layer, Si–O–Si bridges change by −2.1 ± 0.2 a cell, and oxygens on just one Si by +4.3 ± 0.4. Against the blank, whose HfO₂ itself opens about two bridges, they change by −0.0 ± 0.2 and +0.2 ± 0.4.\nCells with an O–O bond: 5.\nThickness added to the stack with no layer: +2.64 ± 0.02 Å. The melt was held 2.62 Å taller, by an assumed 36.2 Å³ for each added cation with its oxygen, so this thickness mostly repeats an input.\nGap of the whole slab: 3.81 ± 0.11 eV, against 5.08 in the blank. It is r²SCAN's mean of 2.67 eV, plus the 1.14 eV that HSE06 adds in 3 of the cells.\nIn r²SCAN the highest filled state lies 93% on O, with 38% in the two unmelted outer layers. In r²SCAN the lowest empty state lies 48% on O, 40% on Hg, with 5% in the two unmelted outer layers. A state's shares are as our DFT code divides it among the atoms, and another division would give other shares.\nEnergy to take in a cation from HgO (space group 154, relaxed in r²SCAN in VASP) and ZrO₂ (space group 14, relaxed in r²SCAN in VASP): +0.30 ± 0.03 eV. It includes what the fast quench leaves in the glass.\nr²SCAN's root mean square force on the melted atoms was 0.25 eV/Å before it relaxed them. The largest force left in a cell has a median of 0.12 eV/Å, and is at most 2.88.", "run_times": ["melt and quench of 2 cells with the learned potential PET-MAD, 64 runs (166 atoms): 2,075 to 6,027 s each on 4 vCPUs (AMD EPYC, Intel Xeon).", "r²SCAN relaxation in our DFT code, 120 runs (166 atoms): 161 to 1,134 s each on 16 vCPUs (AMD EPYC, Intel Xeon).", "HSE06 single point in our DFT code, 3 runs (166 atoms): 475 to 554 s each on 16 vCPUs (AMD EPYC)."]}